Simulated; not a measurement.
{"formula": "LuOBr", "space_group": "P4/nmm", "property": "effective masses", "method": {"name": "r²SCAN+rVV10 without spin–orbit coupling or phonons, as the bare bands' conductivity masses, averaged over each edge's carriers at 300 K", "program": "The DFT code and BoltzTraP2 26.3.1", "known_error": "In our tests against HSE06 with spin–orbit coupling, r²SCAN's mean masses were 8% off for the electrons of 12 semiconductors and 13% off for the holes of nine, which were mostly too light."}, "notes": ["A carrier's mass is the harmonic mean over directions.", "The distance to the next band is the least at one k-point, among the states within 0.1 eV of the edge.", "r²SCAN puts lutetium's filled 4f level too high, so it may form the valence top here or mix into it, where a real crystal's doesn't.", "The remaining notes are on the crystal's structure and ground state.", "A real form can lie above another if it is made at high pressure or temperature. DFT can also misrank two forms, as r²SCAN puts rutile above anatase, and hcp Co above bcc.", "The gap in r²SCAN+rVV10 is typically 20 to 30% too narrow, by our tests."], "values": {"electron_mass_mₑ": 0.52, "electron_masses_by_direction_mₑ": {"in the ab plane": 0.4, "along c": 1.4}, "electron_density_of_states_mass_mₑ": 0.62, "effective_density_of_conduction_states_at_300_K_per_cm3": 1.2e+19, "conduction_bottom_at": "Γ", "distance_to_the_next_conduction_band_eV": 0.26, "hole_mass_mₑ": 1.7, "hole_masses_by_direction_mₑ": {"in the ab plane": 2.4, "along c": 1.1}, "hole_density_of_states_mass_mₑ": 1.8, "effective_density_of_valence_states_at_300_K_per_cm3": 6.1e+19, "valence_top_at": "Γ", "distance_to_the_next_valence_band_eV": 0.02}, "structure": {"origin_choice": 2, "cell": {"a": 3.743, "c": 8.298}, "sites": [["Lu", "2c", 0.25, 0.25, 0.1334], ["O", "2a", 0.75, 0.25, 0], ["Br", "2c", 0.25, 0.25, 0.67]], "relaxed_in": "r²SCAN+rVV10", "starting_structure": "a measured one from the Crystallography Open Database"}, "ground_state": {"method": "r²SCAN+rVV10", "program": "dft", "energy_above_hull_meV_per_atom": 13, "magnetic_order": "none"}, "notes_on_the_results": {"notes": ["The remaining notes are on the crystal's structure and ground state.", "The crystal lies 13 meV per atom above another structure of this formula, one from Alexandria in space group R-3m."]}, "run_times": {"this_property": ["r²SCAN+rVV10 single point with band energies, 4 runs (6 atoms, 72 k-points): from 7 s (bands at 56 k-points) to 15 s (bands at 193 k-points) on 4 vCPUs (AMD EPYC), summing to 40 s.", "r²SCAN+rVV10 single point with band energies, 2 runs (6 atoms, 72 k-points, bands at 320 k-points): 7 to 8 s each on 16 vCPUs (AMD EPYC).", "BoltzTraP2, band interpolation and Boltzmann transport (6 atoms, 5 bands, 386 irreducible k-points): 18 s on 4 vCPUs (AMD EPYC).", "Together these used 7.9 vCPU-minutes."]}}